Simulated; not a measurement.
{"formula": "TmNbO4", "space_group": "C2/c", "property": "electric field gradients and quadrupole couplings", "method": {"name": "r²SCAN", "program": "our DFT code", "known_error": "In our tests on 74 crystals, 83 quadrupole couplings of various elements lay typically 10% from the measured ones, and within 25% four times in five, though small ones can be far off."}, "notes": ["The gradients are for atoms at rest. Vzz is the tensor's principal value of largest size. A coupling is the size of eQVzz/h, for the isotope's tabulated quadrupole moment Q (Stone, IAEA, INDC(NDS)-0833, 2021). A site's number counts its element's sites in the structure's order.", "Any hyperfine field from the 4f moments of Tm is left out.", "The remaining notes are on the crystal's structure and ground state.", "Tm is calculated as trivalent, with its 4f electrons held in the core, so their moment and levels are left out. Its PAW file is pslibrary's, regenerated with an added f projector that was set by agreement with VASP.", "Tm's empty 4f level may really lie below the conduction band, and narrow the gap.", "The gap in r²SCAN is usually too narrow, unless a real 4f level lies inside it."], "caution": "Some of these results are doubtful; see the notes after them.", "values": {"sites": {"Tm": {"Vzz_1e21_V_per_m2": null}, "Nb": {"Vzz_1e21_V_per_m2": -9.71, "asymmetry": 0.61, "Vzz_axis": "at 62° to its shortest bond (to O)", "isotope": "93Nb", "quadrupole_coupling_size_MHz": 75.2, "highest_NQR_line_MHz": 12.1}, "O1": {"Vzz_1e21_V_per_m2": -0.99, "asymmetry": 0.96, "isotope": "17O", "quadrupole_coupling_size_MHz": 0.615, "highest_NQR_line_MHz": 0.164}, "O2": {"Vzz_1e21_V_per_m2": -2.07, "asymmetry": 0.69, "isotope": "17O", "quadrupole_coupling_size_MHz": 1.28, "highest_NQR_line_MHz": 0.358}}}, "structure": {"cell": {"a": 7.015, "b": 10.822, "c": 5.054, "beta": 132.14}, "sites": [["Tm", "4e", 0, 0.1281, 0.25], ["Nb", "4e", 0, 0.6097, 0.25], ["O", "8f", 0.1649, 0.2879, 0.663], ["O", "8f", 0.2499, 0.0322, 0.7934]], "relaxed_in": "r²SCAN", "starting_structure": "a calculated one from the Materials Project"}, "ground_state": {"method": "r²SCAN", "program": "our DFT code", "energy_above_hull_meV_per_atom": 0, "magnetic_order_without_4f_moments": "none"}, "notes_on_the_results": {"notes": ["In 10²¹ V/m², Vzz comes out as +5.47 (asymmetry 0.42) at Tm. That isn't given as a value, since the 4f electrons are frozen as a round shell, which leaves out their own gradient.", "By Löwdin's projections, Nb's d orbitals hold 3.07 electrons, and dxy + dx²−y² − (dxz + dyz)/2 − dz² is −0.07, with z along the axis of Vzz. These counts move charge from anions to cations, so they compare only between sites with like neighbours, and to about 0.03 electron. A positive imbalance makes Vzz more positive, but uneven p orbitals, which aren't counted, often outweigh it.", "Where the asymmetry is near 1, Vzz's sign and axis say little."]}, "run_times": {"this_property": ["Our DFT code, r²SCAN single point with electric field gradients (12 atoms, 288 k-points): 15 s on 4 vCPUs (AMD EPYC).", "Our DFT code, r²SCAN single point (12 atoms, 288 k-points): 20 s on 4 vCPUs (AMD EPYC).", "Together these used 2.3 vCPU-minutes."]}}